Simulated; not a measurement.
{"formula": "Pd3Si", "space_group": "Pnma", "property": "relaxed structure and ground state", "method": {"name": "optB88-vdW", "program": "VASP 6.6.1", "in_general": "The crystal is relaxed with density functional theory in VASP, a plane-wave PAW code, using optB88-vdW, a nonlocal van der Waals functional, with spin. DFT starts from a learned potential's guess (PET-MAD or PET-OMat) where that lies near the starting structure, and from the starting structure too where the guess goes far. A few collinear magnetic orders are tried wherever a moment survives, and the relaxation keeps the starting symmetry unless such an order lowers it. All this is at 0 K, for perfectly ordered crystals, without zero-point energy, spin–orbit coupling or a Hubbard U. VASP gives the energies, forces and stresses, and our own optimiser moves the atoms and the cell, with the stress corrected for the finite cutoff."}, "structure": {"cell": {"a": 5.827, "b": 7.629, "c": 5.355}, "sites": [["Pd", "4c", 0.0052, 0.25, 0.0973], ["Pd", "8d", 0.1802, 0.0519, 0.6784], ["Si", "4c", 0.3963, 0.25, 0.9718]], "relaxed_in": "optB88-vdW", "starting_structure": "a calculated one from the Materials Project", "before_relaxation": {"space_group": "Pnma", "cell": {"a": 5.823, "b": 7.556, "c": 5.292}, "sites": [["Pd", "4c", 0.0054, 0.25, 0.0965], ["Pd", "8d", 0.1783, 0.0521, 0.6769], ["Si", "4c", 0.394, 0.25, 0.9701]]}}, "values": {"volume_Å3_per_atom": 14.88, "density_g_per_cm3": 9.69, "formation_energy_eV_per_atom": -0.545, "band_gap_eV": 0.0, "magnetic_order": "none"}, "notes_on_the_results": {"notes": ["Relaxed Pd₃Si: space group Pnma, 16 atoms in the primitive cell, 14.88 Å³ per atom, 9.69 g/cm³", "Neighbours: Pd1 has 2 Si at 2.38 and 2.39 Å (122° apart) and 8 Pd at 2.81 to 2.98 Å. Pd2 has 3 Si (1 at 2.38, 1 at 2.52 and 1 at 2.59 Å) and 10 Pd at 2.81 to 3.02 Å. Si has 8 Pd at 2.38 to 2.59 Å. The shortest Si–Si distance is 3.76 Å.", "DFT ends in this structure both from the starting structure and from a learned potential's guess.", "Formation energy: −0.545 eV per atom, from fcc Pd (space group Fm-3m, ferromagnetic in optB88-vdW, unlike the real metal) and Si (space group Fd-3m).", "Magnetism: no moments. No lower state came from starting with parallel spins.", "Band gap (optB88-vdW): none, so it is a metal. Its electrons could fill whole bands, but these overlap the next by at least 0.71 eV. The density of states at the Fermi level, averaged over about 0.1 eV, is 0.22 per eV per atom."]}, "run_times": {"this_calculation": ["VASP, optB88-vdW single point, 6 runs (16 atoms): from 83 s to 3.0 min (both of those: 24 k-points, spin-polarised, light settings) on 32 vCPUs (AMD EPYC), summing to 15 min.", "The learned potential PET-OMat, finite-difference Hessian to precondition DFT's relaxation, 3 runs (16 atoms): 7 to 13 s each on 4 vCPUs (AMD EPYC), summing to 27 s.", "VASP, optB88-vdW relaxation, 3 runs (16 atoms): from 4.2 min (36 k-points, 4 steps) to 18 min (80 k-points, 10 steps) on 32 vCPUs, summing to 29 min.", "VASP, optB88-vdW single point with band energies (16 atoms, 200 k-points, bands at 463 k-points): 16 min on 32 vCPUs (AMD EPYC).", "Together these used 32 vCPU-hours."]}}